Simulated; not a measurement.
{"material": "Ta₂AlC on InP(001)", "family": "metallic compounds on III–V and II–VI semiconductors", "design": {"semiconductor": "InP", "face": "(001)", "contact": "Ta2AlC"}, "name": "Ta₂AlC on InP(001)", "semiconductor": "InP", "semiconductor_face": "(001)", "contact": "Ta2AlC", "contact_structure": "MAX phase", "contact_space_group": "P6_3/mmc", "spin": "none, so any magnetic order is left out", "terminating_element": null, "segregated_element": null, "method": "Periodic cells of alternating semiconductor and contact, each with two interfaces and its own orientation of the contact, which takes the strain. The learned potential PET-MAD chose each cell's endings and arrangement. Our DFT code then relaxed all but the semiconductor's middle in r²SCAN (PAW, 480 eV). A barrier joins r²SCAN's Fermi level to the bulk's HSE06 band edges through the electrostatic potential in that middle, with spin–orbit coupling in the valence edge. It and the interface energy are means of the cell's two interfaces. The interface energy is against the bulk semiconductor and the strained contact, whose strain energy is the learned potential's, at the chemical potentials given, which are in the middle of any range that is left free, and against the pure element for any added atoms. That with no reservoir has each cell at the potentials that favour it least, of those that the two crystals allow. A relaxation has settled once its forces are under 0.12 eV/Å and the next step promises under 0.03 eV, or once they are under 0.35 eV/Å and two steps have gained under 0.03 eV.", "check_against_measurements": {"summary": "This method failed its comparison with measurements on such contacts. Against 47 published barriers of cleanly laid contacts on III–V crystals, nearly all pure metals and two on an antimony-covered face, it was 0.30 eV off (root mean square), and 0.19 eV too low on average. The difference between two contacts on one crystal was 0.22 eV off, which is worse than the 0.17 eV of predicting none, though the difference between two semiconductors under one metal did beat that. These compounds, the ordered alloys and interface energies are unchecked. So these values are this method's, and aren't known to be a real contact's.", "properties": {}}, "notes": ["with one cell, the barrier is that of the arrangement found, and another search could give a different one", "every interface is clean and at 0 K; the search lets the outer 3 to 4 Å of each crystal mix, which for a reactive metal can take up most or all of the contact, as that may be only 11 Å thick", "the search is short and can miss the lowest arrangement, and the barriers have no image lowering or band bending", "the k-mesh is shifted to leave out the zone's centre, so states at a band's very edge aren't sampled; a negative barrier means that the Fermi level lies in the band, and its size is rough", "VASP supplied the band edges' small steps from the k-mesh to the true extrema, and the spin–orbit shift"], "caution": "Some of these results are doubtful; see the notes after them.", "electron_barrier_eV": 0.22, "hole_barrier_eV": 1.11, "hse06_band_gap_eV": 1.34, "interface_energy_J_per_m2": 0.25, "interface_energy_with_no_reservoir_J_per_m2": 1.37, "values_are": "means over the cells", "cells_without_a_result": 0, "barrier_standard_error_eV": 0.18, "barrier_standard_error_is": "from the difference between a cell's two interfaces", "chemical_potentials_against_the_elements_eV": {"In": -0.38, "P": -0.38, "Ta": -0.41, "Al": -0.83, "C": -0.83}, "cells": [{"contact_face": "(0001)", "contact_strains_percent": [6.7, -0.4], "area_angstrom2": 104.6, "formula": "C48Al36In47P55Ta98", "electron_barrier_eV": 0.22, "hole_barrier_eV": 1.11, "interface_energy_J_per_m2": 0.25, "rough_electron_barriers_at_the_semiconductors_upper_and_lower_faces_from_the_field_in_its_middle_eV": [0.4, 0.05], "k_mesh": [4, 2, 1], "largest_force_eV_per_angstrom": 0.119, "relaxation_settled": true, "thickest_mixed_layer_angstrom": 1.0, "contact_atoms": 182, "contact_atoms_over_3.6_angstrom_from_the_semiconductors": 134, "structure_from_the_learned_potential": {"lattice_angstrom": [[4.174, 8.349, 0.0], [-8.349, 8.349, 0.0], [4.365, -3.509, 49.782]], "species": ["Ta", "Ta", "Ta", "Ta", "Ta", "Ta", "Ta", "Ta", "Ta", "Ta", "Ta", "Ta", "C", "C", "C", "C", "C", "C", "C", "C", "C", "C", "C", "C", "Ta", "Ta", "Ta", "Ta", "Ta", "Ta", "Ta", "Ta", "Ta", "Ta", "Ta", "Ta", "P", "P", "P", "P", "P", "P", "P", "Ta", "In", "In", "In", "In", "In", "In", "P", "P", "P", "P", "P", "P", "In", "In", "In", "In", "In", "In", "P", "P", "P", "P", "P", "P", "In", "In", "In", "In", "In", "In", "P", "P", "P", "P", "P", "P", "In", "In", "In", "In", "In", "In", "P", "P", "P", "P", "P", "P", "In", "In", "In", "In", "In", "In", "P", "P", "P", "P", "P", "P", "In", "In", "In", "In", "In", "In", "P", "P", "P", "P", "P", "P", "In", "In", "In", "In", "In", "In", "P", "P", "P", "P", "P", "P", "In", "In", "In", "In", "Ta", "In", "P", "P", "P", "P", "P", "P", "Ta", "Ta", "Ta", "Ta", "Ta", "Ta", "Ta", "Ta", "Ta", "Ta", "Ta", "Ta", "C", "C", "C", "C", "C", "C", "C", "C", "C", "C", "C", "C", "Ta", "Ta", "Ta", "Ta", "Ta", "Ta", "Ta", "Ta", "Ta", "Ta", "Ta", "Ta", "Al", "Al", "Al", "Al", "Al", "Al", "Al", "Al", "Al", "Al", "Al", "Al", "Ta", "Ta", "Ta", "Ta", "Ta", "Ta", "Ta", "Ta", "Ta", "Ta", "Ta", "Ta", "C", "C", "C", "C", "C", "C", "C", "C", "C", "C", "C", "C", "Ta", "Ta", "Ta", "Ta", "Ta", "Ta", "Ta", "Ta", "Ta", "Ta", "Ta", "Ta", "Al", "Al", "Al", "Al", "Al", "Al", "Al", "Al", "Al", "Al", "Al", "Al", "Ta", "Ta", "Ta", "Ta", "Ta", "Ta", "Ta", "Ta", "Ta", "Ta", "Ta", "Ta", "C", "C", "C", "C", "C", "C", "C", "C", "C", "C", "C", "C", "Ta", "Ta", "Ta", "Ta", "Ta", "Ta", "Ta", "Ta", "Ta", "Ta", "Ta", "Ta", "Al", "Al", "Al", "Al", "Al", "Al", "Al", "Al", "Al", "Al", "Al", "Al"], "cartesian_positions_angstrom": [[3.904, 7.949, -16.118], [-5.473, 7.971, -16.125], [1.126, 2.432, -16.081], [-3.719, 5.159, -16.073], [-4.054, 10.762, -16.089], [-0.954, 10.747, -16.068], [-2.682, 13.479, -16.085], [-2.31, 7.967, -16.056], [-0.576, 5.159, -16.042], [-1.982, 2.394, -16.033], [0.815, 7.961, -16.036], [2.525, 5.163, -16.019], [-3.876, 7.018, -14.976], [-7.006, 6.978, -14.94], [-0.391, 1.466, -14.903], [-5.568, 9.839, -14.914], [-2.092, 4.261, -14.85], [-4.182, 12.572, -14.861], [-2.476, 9.837, -14.856], [-0.72, 7.001, -14.84], [-1.073, 12.574, -14.842], [0.677, 9.811, -14.815], [2.441, 7.023, -14.831], [1.006, 4.213, -14.792], [-7.113, 8.849, -13.806], [-5.368, 6.142, -13.73], [0.541, 11.668, -13.691], [-3.995, 8.824, -13.678], [-0.818, 8.898, -13.646], [-2.285, 6.107, -13.646], [-4.315, 14.425, -13.651], [-5.676, 11.608, -13.632], [0.861, 6.133, -13.627], [2.349, 8.823, -13.588], [-2.596, 11.626, -13.585], [-0.5, 3.28, -13.559], [1.128, 2.283, -11.94], [-0.633, 5.148, -11.924], [-0.825, 10.795, -11.909], [0.65, 8.009, -11.896], [-4.208, 16.223, -11.857], [-3.909, 6.956, -11.81], [-4.213, 10.447, -11.742], [-5.908, 8.348, -11.394], [-2.432, 13.694, -11.212], [2.298, 5.964, -10.955], [2.148, 10.327, -10.95], [-2.123, 6.096, -10.114], [-2.3, 10.289, -9.948], [-6.17, 10.616, -9.578], [2.208, 8.274, -9.146], [-6.174, 8.184, -8.876], [-2.198, 3.871, -8.954], [-2.208, 12.587, -8.877], [2.033, 4.546, -8.761], [-1.997, 8.176, -8.688], [-0.043, 0.02, -7.498], [-0.161, 4.196, -7.378], [0.263, 8.332, -7.464], [-0.047, 12.455, -7.422], [-4.152, 8.288, -7.288], [-4.207, 12.648, -7.288], [0.009, 2.08, -5.949], [-0.001, 6.283, -5.923], [-0.005, 10.388, -5.935], [-4.178, 6.174, -5.902], [-4.176, 10.464, -5.931], [-4.168, 14.72, -5.876], [-6.262, 6.262, -4.428], [-6.262, 10.436, -4.428], [2.087, 6.262, -4.428], [-2.087, 2.087, -4.428], [-2.087, 6.262, -4.428], [-2.087, 10.436, -4.428], [-6.262, 8.349, -2.952], [2.087, 4.174, -2.952], [2.087, 8.349, -2.952], [-2.087, 4.174, -2.952], [-2.087, 8.349, -2.952], [-2.087, 12.524, -2.952], [0.0, 12.524, -1.476], [-4.174, 8.349, -1.476], [-4.174, 12.524, -1.476], [0.0, 0.0, -1.476], [0.0, 4.174, -1.476], [0.0, 8.349, -1.476], [-4.174, 6.262, 0.0], [-4.174, 10.436, 0.0], [-4.174, 14.611, 0.0], [0.0, 2.087, 0.0], [0.0, 6.262, 0.0], [0.0, 10.436, 0.0], [-2.087, 2.087, 1.476], [-2.087, 6.262, 1.476], [-2.087, 10.436, 1.476], [-2.087, 14.611, 1.476], [-6.262, 10.436, 1.476], [2.087, 6.262, 1.476], [-2.087, 4.174, 2.952], [-2.087, 8.349, 2.952], [-2.087, 12.524, 2.952], [-6.262, 8.349, 2.952], [2.087, 4.174, 2.952], [2.087, 8.349, 2.952], [0.0, 0.0, 4.428], [0.0, 4.174, 4.428], [0.0, 8.349, 4.428], [-4.174, 4.174, 4.428], [-4.174, 8.349, 4.428], [-4.174, 12.524, 4.428], [-0.029, 2.108, 5.898], [0.023, 6.244, 5.902], [0.059, 10.452, 5.898], [-4.175, 6.248, 5.941], [-4.15, 10.45, 5.903], [-4.243, 14.586, 5.906], [-2.157, 14.512, 7.347], [-6.274, 10.527, 7.318], [2.054, 6.26, 7.469], [-2.067, 2.107, 7.454], [-2.039, 6.205, 7.39], [-2.032, 10.465, 7.339], [-6.369, 8.357, 8.63], [-1.778, 8.355, 8.763], [2.072, 8.355, 8.922], [-2.178, 12.471, 8.915], [1.94, 4.15, 8.971], [-2.127, 4.191, 8.992], [-4.124, 8.322, 9.714], [-4.311, 12.438, 10.464], [0.073, 0.213, 10.402], [-0.121, 12.43, 10.499], [0.093, 8.887, 10.526], [-0.119, 4.053, 10.658], [-3.292, 14.633, 11.499], [1.854, 10.127, 11.512], [0.22, 6.829, 11.541], [-1.694, 10.064, 11.536], [-3.921, 6.521, 11.543], [-4.9, 10.0, 11.552], [1.747, 8.161, 13.209], [0.05, 10.922, 13.204], [-1.319, 8.14, 13.213], [-1.643, 13.812, 13.232], [-3.112, 10.931, 13.267], [-0.957, 2.577, 13.298], [-7.626, 8.109, 13.308], [-4.518, 8.184, 13.338], [-6.237, 10.957, 13.341], [-4.775, 13.73, 13.351], [0.407, 5.309, 13.371], [-2.749, 5.354, 13.371], [0.172, 9.063, 14.429], [-1.561, 11.9, 14.44], [-2.969, 9.113, 14.47], [3.295, 9.082, 14.482], [-2.581, 3.476, 14.49], [1.917, 6.294, 14.508], [-6.123, 9.116, 14.524], [-1.203, 6.272, 14.517], [-4.722, 11.876, 14.524], [-3.295, 14.646, 14.571], [-4.332, 6.29, 14.572], [0.524, 3.501, 14.614], [-1.427, 10.028, 15.654], [1.673, 9.994, 15.682], [-2.8, 7.272, 15.681], [-3.144, 12.78, 15.694], [-4.219, 4.412, 15.693], [0.307, 7.238, 15.701], [3.402, 7.255, 15.717], [-5.946, 7.241, 15.724], [0.633, 1.656, 15.739], [-4.566, 10.04, 15.73], [-1.096, 4.424, 15.75], [2.045, 4.462, 15.766], [-1.297, 8.207, 17.899], [0.422, 5.437, 17.911], [-6.158, 10.936, 17.913], [-4.397, 8.168, 17.904], [-2.721, 5.421, 17.9], [-0.994, 2.57, 17.909], [-7.566, 8.158, 17.91], [-1.63, 13.723, 17.897], [0.079, 10.93, 17.899], [1.811, 8.189, 17.907], [-4.74, 13.752, 17.909], [-2.99, 10.935, 17.899], [-1.434, 10.018, 20.114], [0.298, 7.242, 20.104], [2.039, 4.455, 20.078], [-4.563, 10.017, 20.094], [-2.826, 7.239, 20.108], [-1.098, 4.454, 20.082], [0.646, 1.668, 20.092], [-5.957, 7.235, 20.098], [-4.22, 4.45, 20.099], [1.687, 10.018, 20.108], [3.43, 7.237, 20.099], [-3.172, 12.798, 20.098], [-2.957, 9.082, 21.313], [-1.218, 6.295, 21.304], [0.518, 3.518, 21.29], [-6.088, 9.082, 21.299], [-4.347, 6.297, 21.306], [-2.61, 3.516, 21.305], [3.302, 9.082, 21.306], [-3.306, 14.647, 21.301], [-1.565, 11.864, 21.311], [0.172, 9.081, 21.318], [1.909, 6.298, 21.3], [-4.699, 11.865, 21.296], [-1.349, 8.144, 22.524], [0.39, 5.36, 22.508], [-6.222, 10.932, 22.506], [-4.482, 8.147, 22.518], [-2.739, 5.362, 22.515], [-1.0, 2.584, 22.511], [-7.611, 8.148, 22.513], [-1.698, 13.714, 22.516], [0.044, 10.932, 22.523], [1.782, 8.145, 22.519], [-4.831, 13.712, 22.508], [-3.092, 10.931, 22.519], [-1.492, 9.988, 24.715], [0.251, 7.191, 24.716], [1.978, 4.424, 24.712], [-4.636, 9.994, 24.712], [-2.884, 7.195, 24.715], [-1.141, 4.421, 24.716], [0.59, 1.648, 24.712], [-6.021, 7.207, 24.712], [-4.271, 4.426, 24.715], [1.646, 9.991, 24.716], [3.376, 7.202, 24.712], [-3.241, 12.779, 24.712], [-1.352, 8.142, 26.906], [0.383, 5.36, 26.918], [-6.227, 10.929, 26.909], [-4.484, 8.144, 26.902], [-2.743, 5.359, 26.917], [-1.007, 2.582, 26.917], [-7.617, 8.147, 26.904], [-1.699, 13.71, 26.904], [0.041, 10.93, 26.909], [1.777, 8.145, 26.91], [-4.835, 13.711, 26.907], [-3.093, 10.929, 26.9], [-2.962, 9.08, 28.105], [-1.224, 6.295, 28.125], [0.516, 3.513, 28.127], [-6.089, 9.08, 28.109], [-4.35, 6.292, 28.115], [-2.616, 3.514, 28.129], [3.301, 9.079, 28.118], [-3.307, 14.642, 28.108], [-1.569, 11.863, 28.11], [0.169, 9.079, 28.115], [1.907, 6.296, 28.12], [-4.699, 11.86, 28.11], [-1.444, 10.016, 29.313], [0.297, 7.234, 29.331], [2.045, 4.445, 29.324], [-4.567, 10.014, 29.318], [-2.835, 7.239, 29.323], [-1.095, 4.448, 29.347], [0.653, 1.661, 29.324], [-5.962, 7.233, 29.309], [-4.231, 4.447, 29.339], [1.689, 10.011, 29.33], [3.436, 7.228, 29.318], [-3.178, 12.795, 29.316], [-1.326, 8.214, 31.522], [0.481, 5.393, 31.515], [-6.146, 10.938, 31.529], [-4.46, 8.184, 31.523], [-2.727, 5.435, 31.509], [-0.94, 2.562, 31.514], [-7.553, 8.145, 31.52], [-1.695, 13.766, 31.521], [0.05, 10.91, 31.524], [1.856, 8.148, 31.51], [-4.756, 13.731, 31.526], [-3.04, 10.952, 31.531]]}, "structure_relaxed_in_r2scan": {"lattice_angstrom": [[4.174, 8.349, 0.0], [-8.349, 8.349, 0.0], [4.373, -3.506, 49.755]], "species": ["Ta", "Ta", "Ta", "Ta", "Ta", "Ta", "Ta", "Ta", "Ta", "Ta", "Ta", "Ta", "C", "C", "C", "C", "C", "C", "C", "C", "C", "C", "C", "C", "Ta", "Ta", "Ta", "Ta", "Ta", "Ta", "Ta", "Ta", "Ta", "Ta", "Ta", "Ta", "P", "P", "P", "P", "P", "P", "P", "Ta", "In", "In", "In", "In", "In", "In", "P", "P", "P", "P", "P", "P", "In", "In", "In", "In", "In", "In", "P", "P", "P", "P", "P", "P", "In", "In", "In", "In", "In", "In", "P", "P", "P", "P", "P", "P", "In", "In", "In", "In", "In", "In", "P", "P", "P", "P", "P", "P", "In", "In", "In", "In", "In", "In", "P", "P", "P", "P", "P", "P", "In", "In", "In", "In", "In", "In", "P", "P", "P", "P", "P", "P", "In", "In", "In", "In", "In", "In", "P", "P", "P", "P", "P", "P", "In", "In", "In", "In", "Ta", "In", "P", "P", "P", "P", "P", "P", "Ta", "Ta", "Ta", "Ta", "Ta", "Ta", "Ta", "Ta", "Ta", "Ta", "Ta", "Ta", "C", "C", "C", "C", "C", "C", "C", "C", "C", "C", "C", "C", "Ta", "Ta", "Ta", "Ta", "Ta", "Ta", "Ta", "Ta", "Ta", "Ta", "Ta", "Ta", "Al", "Al", "Al", "Al", "Al", "Al", "Al", "Al", "Al", "Al", "Al", "Al", "Ta", "Ta", "Ta", "Ta", "Ta", "Ta", "Ta", "Ta", "Ta", "Ta", "Ta", "Ta", "C", "C", "C", "C", "C", "C", "C", "C", "C", "C", "C", "C", "Ta", "Ta", "Ta", "Ta", "Ta", "Ta", "Ta", "Ta", "Ta", "Ta", "Ta", "Ta", "Al", "Al", "Al", "Al", "Al", "Al", "Al", "Al", "Al", "Al", "Al", "Al", "Ta", "Ta", "Ta", "Ta", "Ta", "Ta", "Ta", "Ta", "Ta", "Ta", "Ta", "Ta", "C", "C", "C", "C", "C", "C", "C", "C", "C", "C", "C", "C", "Ta", "Ta", "Ta", "Ta", "Ta", "Ta", "Ta", "Ta", "Ta", "Ta", "Ta", "Ta", "Al", "Al", "Al", "Al", "Al", "Al", "Al", "Al", "Al", "Al", "Al", "Al"], "cartesian_positions_angstrom": [[3.9, 7.95, -16.106], [-5.488, 7.983, -16.119], [1.134, 2.431, -16.076], [-3.731, 5.169, -16.087], [-4.065, 10.769, -16.09], [-0.96, 10.757, -16.068], [-2.686, 13.488, -16.042], [-2.315, 7.96, -16.051], [-0.593, 5.168, -16.046], [-1.989, 2.388, -16.041], [0.813, 7.962, -16.023], [2.516, 5.175, -16.008], [-3.891, 7.038, -14.954], [-7.015, 6.997, -14.921], [-0.391, 1.456, -14.895], [-5.577, 9.85, -14.892], [-2.104, 4.252, -14.858], [-4.189, 12.576, -14.815], [-2.488, 9.839, -14.844], [-0.733, 7.0, -14.844], [-1.07, 12.582, -14.832], [0.666, 9.834, -14.815], [2.438, 7.006, -14.815], [1.002, 4.231, -14.795], [-7.114, 8.862, -13.782], [-5.354, 6.14, -13.703], [0.536, 11.677, -13.708], [-4.005, 8.848, -13.676], [-0.823, 8.887, -13.678], [-2.295, 6.092, -13.641], [-4.312, 14.446, -13.63], [-5.701, 11.612, -13.617], [0.823, 6.138, -13.622], [2.336, 8.802, -13.585], [-2.582, 11.615, -13.58], [-0.497, 3.283, -13.589], [1.069, 2.299, -11.919], [-0.656, 5.108, -11.902], [-0.814, 10.763, -11.91], [0.632, 8.042, -11.888], [-4.245, 16.255, -11.831], [-3.89, 6.942, -11.805], [-4.231, 10.468, -11.735], [-5.884, 8.361, -11.436], [-2.539, 13.725, -11.218], [2.266, 5.896, -10.996], [2.163, 10.351, -10.931], [-2.156, 6.128, -10.101], [-2.296, 10.358, -9.934], [-6.138, 10.559, -9.576], [2.208, 8.27, -9.165], [-6.169, 8.129, -8.878], [-2.2, 3.896, -8.946], [-2.205, 12.645, -8.873], [2.048, 4.498, -8.774], [-1.986, 8.218, -8.694], [-0.034, 0.005, -7.514], [-0.15, 4.181, -7.379], [0.274, 8.334, -7.463], [-0.05, 12.464, -7.416], [-4.148, 8.29, -7.304], [-4.198, 12.647, -7.285], [0.008, 2.068, -5.946], [-0.001, 6.277, -5.924], [-0.002, 10.391, -5.924], [-4.174, 6.186, -5.892], [-4.176, 10.461, -5.926], [-4.172, 14.719, -5.867], [-6.262, 6.262, -4.428], [-6.262, 10.436, -4.428], [2.087, 6.262, -4.428], [-2.087, 2.087, -4.428], [-2.087, 6.262, -4.428], [-2.087, 10.436, -4.428], [-6.262, 8.349, -2.952], [2.087, 4.174, -2.952], [2.087, 8.349, -2.952], [-2.087, 4.174, -2.952], [-2.087, 8.349, -2.952], [-2.087, 12.524, -2.952], [0.0, 12.524, -1.476], [-4.174, 8.349, -1.476], [-4.174, 12.524, -1.476], [0.0, 0.0, -1.476], [0.0, 4.174, -1.476], [0.0, 8.349, -1.476], [-4.174, 6.262, 0.0], [-4.174, 10.436, 0.0], [-4.174, 14.611, 0.0], [0.0, 2.087, 0.0], [0.0, 6.262, 0.0], [0.0, 10.436, 0.0], [-2.087, 2.087, 1.476], [-2.087, 6.262, 1.476], [-2.087, 10.436, 1.476], [-2.087, 14.611, 1.476], [-6.262, 10.436, 1.476], [2.087, 6.262, 1.476], [-2.087, 4.174, 2.952], [-2.087, 8.349, 2.952], [-2.087, 12.524, 2.952], [-6.262, 8.349, 2.952], [2.087, 4.174, 2.952], [2.087, 8.349, 2.952], [0.0, 0.0, 4.428], [0.0, 4.174, 4.428], [0.0, 8.349, 4.428], [-4.174, 4.174, 4.428], [-4.174, 8.349, 4.428], [-4.174, 12.524, 4.428], [-0.014, 2.104, 5.89], [0.036, 6.245, 5.9], [0.073, 10.451, 5.886], [-4.155, 6.247, 5.935], [-4.15, 10.448, 5.888], [-4.23, 14.588, 5.906], [-2.133, 14.49, 7.344], [-6.259, 10.53, 7.324], [2.068, 6.256, 7.477], [-2.052, 2.132, 7.449], [-2.021, 6.182, 7.399], [-2.026, 10.472, 7.312], [-6.343, 8.349, 8.616], [-1.778, 8.364, 8.73], [2.084, 8.377, 8.917], [-2.138, 12.451, 8.92], [1.974, 4.146, 8.984], [-2.074, 4.179, 9.019], [-4.103, 8.299, 9.703], [-4.264, 12.405, 10.462], [0.108, 0.21, 10.388], [-0.069, 12.455, 10.526], [0.088, 8.88, 10.503], [-0.035, 3.983, 10.705], [-3.302, 14.63, 11.474], [1.831, 10.129, 11.539], [0.214, 6.818, 11.505], [-1.718, 10.055, 11.53], [-3.916, 6.532, 11.535], [-4.954, 9.954, 11.547], [1.729, 8.165, 13.242], [0.021, 10.93, 13.212], [-1.342, 8.141, 13.228], [-1.663, 13.804, 13.234], [-3.105, 10.928, 13.285], [-1.003, 2.594, 13.331], [-7.655, 8.093, 13.311], [-4.543, 8.184, 13.363], [-6.249, 10.968, 13.351], [-4.801, 13.746, 13.337], [0.39, 5.334, 13.372], [-2.755, 5.367, 13.381], [0.159, 9.072, 14.429], [-1.576, 11.91, 14.451], [-2.986, 9.115, 14.474], [3.273, 9.092, 14.49], [-2.622, 3.499, 14.511], [1.901, 6.296, 14.524], [-6.142, 9.114, 14.519], [-1.228, 6.287, 14.53], [-4.728, 11.87, 14.514], [-3.319, 14.658, 14.558], [-4.341, 6.281, 14.564], [0.503, 3.514, 14.589], [-1.446, 10.028, 15.672], [1.642, 10.018, 15.706], [-2.82, 7.264, 15.698], [-3.179, 12.795, 15.697], [-4.244, 4.428, 15.712], [0.291, 7.246, 15.702], [3.39, 7.265, 15.737], [-5.976, 7.252, 15.732], [0.627, 1.662, 15.742], [-4.588, 10.042, 15.744], [-1.099, 4.429, 15.765], [2.026, 4.472, 15.768], [-1.284, 8.223, 17.907], [0.444, 5.445, 17.92], [-6.136, 10.946, 17.923], [-4.386, 8.175, 17.917], [-2.701, 5.437, 17.909], [-0.966, 2.601, 17.921], [-7.53, 8.177, 17.916], [-1.623, 13.743, 17.906], [0.088, 10.953, 17.906], [1.828, 8.203, 17.912], [-4.722, 13.752, 17.911], [-2.975, 10.953, 17.903], [-1.453, 10.025, 20.113], [0.28, 7.251, 20.096], [2.023, 4.462, 20.073], [-4.576, 10.023, 20.099], [-2.841, 7.245, 20.106], [-1.114, 4.462, 20.08], [0.63, 1.675, 20.089], [-5.976, 7.24, 20.098], [-4.241, 4.458, 20.098], [1.668, 10.027, 20.099], [3.413, 7.244, 20.086], [-3.19, 12.806, 20.098], [-2.967, 9.08, 21.322], [-1.228, 6.294, 21.309], [0.508, 3.517, 21.294], [-6.099, 9.081, 21.305], [-4.359, 6.297, 21.312], [-2.622, 3.516, 21.308], [3.289, 9.081, 21.305], [-3.318, 14.647, 21.307], [-1.575, 11.863, 21.318], [0.162, 9.081, 21.32], [1.899, 6.298, 21.299], [-4.71, 11.863, 21.304], [-1.35, 8.133, 22.534], [0.388, 5.349, 22.51], [-6.226, 10.923, 22.516], [-4.484, 8.135, 22.531], [-2.74, 5.349, 22.524], [-1.002, 2.572, 22.515], [-7.614, 8.137, 22.519], [-1.7, 13.7, 22.527], [0.042, 10.919, 22.533], [1.78, 8.134, 22.52], [-4.836, 13.7, 22.513], [-3.093, 10.92, 22.533], [-1.521, 9.973, 24.708], [0.223, 7.176, 24.707], [1.937, 4.418, 24.705], [-4.679, 9.988, 24.705], [-2.914, 7.179, 24.707], [-1.169, 4.405, 24.707], [0.547, 1.638, 24.706], [-6.063, 7.196, 24.704], [-4.303, 4.41, 24.708], [1.615, 9.972, 24.707], [3.336, 7.19, 24.705], [-3.283, 12.771, 24.705], [-1.349, 8.132, 26.886], [0.384, 5.351, 26.904], [-6.226, 10.919, 26.892], [-4.48, 8.131, 26.879], [-2.739, 5.347, 26.895], [-1.006, 2.572, 26.901], [-7.613, 8.136, 26.887], [-1.695, 13.698, 26.882], [0.043, 10.918, 26.887], [1.777, 8.136, 26.896], [-4.833, 13.701, 26.89], [-3.092, 10.917, 26.879], [-2.967, 9.079, 28.091], [-1.23, 6.296, 28.115], [0.508, 3.514, 28.115], [-6.097, 9.082, 28.098], [-4.354, 6.289, 28.101], [-2.623, 3.517, 28.117], [3.292, 9.08, 28.108], [-3.312, 14.643, 28.095], [-1.574, 11.862, 28.095], [0.162, 9.077, 28.105], [1.899, 6.299, 28.11], [-4.705, 11.859, 28.097], [-1.456, 10.026, 29.311], [0.284, 7.245, 29.331], [2.034, 4.456, 29.316], [-4.577, 10.023, 29.309], [-2.847, 7.248, 29.312], [-1.107, 4.459, 29.341], [0.637, 1.672, 29.316], [-5.971, 7.241, 29.3], [-4.243, 4.454, 29.333], [1.672, 10.024, 29.326], [3.423, 7.238, 29.31], [-3.187, 12.803, 29.306], [-1.309, 8.219, 31.504], [0.517, 5.41, 31.495], [-6.122, 10.967, 31.499], [-4.427, 8.189, 31.499], [-2.7, 5.451, 31.488], [-0.934, 2.585, 31.494], [-7.525, 8.171, 31.497], [-1.668, 13.78, 31.494], [0.091, 10.924, 31.511], [1.896, 8.174, 31.492], [-4.727, 13.741, 31.5], [-3.009, 10.981, 31.513]]}}], "notes_on_the_results": {"notes": ["in cell 1 the two interfaces together are rich in the semiconductor's anions, as the search could choose among a face's endings and add atoms; a real contact with fewer to draw on could have another barrier", "at electron barriers under 0.09 eV the Fermi level is inside r²SCAN's own conduction band, whose electrons may hold the barrier up", "the search could add or remove atoms at the chemical potentials given, as if from a reservoir, and the interface energy includes what that gained; had the two crystals been their only source, with pure elements left over, the same cells would give 1.37 J/m², or less if those elements reacted in turn"]}, "run_times": ["structure search with the learned potential PET-MAD, 2 runs (248 to 284 atoms): 980 to 1,518 s each on 16 vCPUs (AMD EPYC, Intel Xeon).", "r²SCAN relaxation in our DFT code (284 atoms): 647 s on 60 vCPUs (AMD EPYC).", "r²SCAN single point in our DFT code (284 atoms): 568 s on 60 vCPUs (AMD EPYC)."]}